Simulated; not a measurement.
{"formula": "Cs2RbAu3Bi2", "space_group": "R-3m", "property": "spin–orbit splittings at the band edges", "method": {"name": "r²SCAN with spin–orbit coupling", "program": "dft", "known_error": "In our tests on 11 semiconductors with no atom heavier than tellurium, r²SCAN's split-off energies were typically 5% under the measured ones (in Carrier and Wei, arXiv:cond-mat/0403409), while its gaps are usually too narrow, and its spin splittings have had only one test against measurement (Sakano et al., arXiv:1205.3005)."}, "notes": ["The bands, and so the gap, were made self-consistent with spin–orbit coupling, with no atom moved.", "The crystal has an inversion, which with time reversal keeps every level twofold, so no band's spins are split.", "Coordinates of k are in the reciprocal axes of the conventional cell.", "The remaining notes are on the crystal's structure and ground state.", "Without spin–orbit coupling, the gap in r²SCAN+rVV10 of a compound of Pb, Bi or Po can be far wider than the real one, as it is in PbTe and Bi₂Te₃.", "With spin–orbit coupling a gap in r²SCAN+rVV10 is usually too narrow, so it needn't be nearer the real one than the gap without."], "values": {"r²SCAN_gap_without_the_coupling_eV": 1.31, "r²SCAN_gap_with_the_coupling_eV": 1.11, "valence_top_at": "near k = (0.22, 0.39, 1)", "conduction_bottom_at": "zone-boundary point k = (0, 0, 1.5)", "valence_spin_splitting_meV": 0, "valence_spin_splitting_coefficient_α_eV_Å": 0, "conduction_spin_splitting_meV": 0, "conduction_spin_splitting_coefficient_α_eV_Å": 0}, "structure": {"cell": {"a": 6.666, "c": 22.511}, "sites": [["Cs", "6c", 0, 0, 0.4196], ["Rb", "3a", 0, 0, 0], ["Au", "9d", 0.5, 0, 0.5], ["Bi", "6c", 0, 0, 0.2537]], "relaxed_in": "r²SCAN+rVV10", "starting_structure": "a calculated one from the Open Quantum Materials Database"}, "ground_state": {"method": "r²SCAN+rVV10", "program": "dft", "energy_above_hull_meV_per_atom": 31, "magnetic_order": "none"}, "notes_on_the_results": {"notes": ["Without the coupling, neither edge is a threefold level that lies clear of the other bands, so no split-off energy is given."]}, "run_times": {"this_property": ["r²SCAN single point, 2 runs (8 atoms): 9 s (36 k-points) and 18 s (196 k-points) on 4 vCPUs (Intel Xeon).", "r²SCAN single point with band energies, 3 runs (8 atoms, 36 k-points): from 15 s (bands at 15 k-points) to 26 s (bands at 40 k-points) on 4 vCPUs (Intel Xeon), summing to 57 s.", "r²SCAN+SOC single point with band energies (8 atoms, 36 k-points, with a search for the band edges over many further k-points): 6 s on 16 vCPUs (AMD EPYC).", "Together these used 7.2 vCPU-minutes."]}}